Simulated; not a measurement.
{"formula": "La4Rh2Sn", "space_group": "Cc", "property": "orbital make-up of the electronic states", "method": {"name": "r²SCAN, with Löwdin's projections of the states", "program": "our DFT code", "known_error": "In our tests on 61 crystals, our DFT code and VASP agreed within 0.05 eV on a centre and 1 point on a share nine times in ten, but another choice of orbitals often changes a share by 10 to 60% of itself, and typically moves a centre by 0.1 eV, or by 0.3 for an early metal's d and 0.7 for a metal's p."}, "notes": ["Our DFT code projects the states on free atoms' orbitals, made orthogonal by Löwdin's method, and our own script averages over energy, so counts and shares are approximate.", "A shell's centre is the mean energy of the middle 80% of its filled states, over all its element's atoms, and its marks are the means around their 10% and 90% points. Its count includes its share of the bonds, so a formally empty shell has one too.", "Energies are from the Fermi level, and states are counted down to −12 eV, or −17 for La 5d, Sn 5s and Sn 5p. A shell may have gaps between its marks, so its centre is a mean and needn't be a level. Weight in a distant band can pull a mark far out, and the centre too.", "Densities of states are of both spins, and are converged to about 5%, except beside narrow peaks and in dips. Those at the Fermi level are averaged over about 0.1 eV, so beside a steep edge they take in its tail.", "The rest of the states lies in shells that aren't named, such as most elements' outer s, or in no orbital, as between the atoms. Most metals' empty p shells aren't projected on, so their neighbours' counts and shares take in part of that weight.", "The d shell of La is wide enough to take in part of the neighbours' states, so its weight in the filled states and at the Fermi level can be too high.", "The f shell of La is empty in the free atom, so its count is mixed in from other states, and its weight in the filled states and at the Fermi level depends much on the projection.", "These states are calculated without spin–orbit coupling, which would split Sn 5p."], "structure": {"cell": {"a": 8.785, "b": 15.785, "c": 7.2, "beta": 127.07}, "sites": [["La", "4a", 0, 0.0208, 0], ["La", "4a", 0.0133, 0.4223, 0.3637], ["La", "4a", 0.0699, 0.2154, 0.6446], ["La", "4a", 0.2563, 0.2169, 0.2972], ["Rh", "4a", 0.3067, 0.093, 0.0197], ["Rh", "4a", 0.4096, 0.336, 0.7038], ["Sn", "4a", 0.1603, 0.3871, 0.9664]], "relaxed_in": "r²SCAN", "starting_structure": "a calculated one from the Alexandria database"}, "values": {"filled_shells": {"La 5d": {"electrons_per_atom": 2.1, "centre_eV": -1.9, "lower_mark_eV": -3.7, "upper_mark_eV": -0.3}, "La 4f": {"electrons_per_atom": 0.2, "centre_eV": -1.79, "lower_mark_eV": -2.9, "upper_mark_eV": -0.3}, "Rh 4d": {"electrons_per_atom": 8.3, "centre_eV": -2.53, "lower_mark_eV": -3.1, "upper_mark_eV": -1.7}, "Sn 5s": {"electrons_per_atom": 1.4, "centre_eV": -7.26, "lower_mark_eV": -7.4, "upper_mark_eV": -5.6}, "Sn 5p": {"electrons_per_atom": 2.9, "centre_eV": -1.86, "lower_mark_eV": -3.2, "upper_mark_eV": -0.5}}, "states_at_the_fermi_level_per_eV_per_atom": 0.67, "mean_states_per_eV_per_atom_in_ranges_from_the_fermi_level": {"−1.5 to 0 eV": 0.69, "−0.3 to 0 eV": 0.75, "0 to 0.3 eV": 0.81, "0 to 1.5 eV": 0.99}, "shares_at_the_fermi_level_percent": {"La 5d": 64, "Rh 4d": 8, "Sn 5p": 7, "La 4f": 6, "the rest": 14}, "states_at_the_fermi_level_per_eV_per_atom_of_its_element": {"La 5d": 0.75, "La 4f": 0.068, "Rh 4d": 0.2, "Sn 5s": 0.018, "Sn 5p": 0.35}}, "ground_state": {"method": "r²SCAN", "program": "our DFT code", "energy_above_hull_meV_per_atom": 64, "magnetic_order": "none"}, "notes_on_the_results": {"notes": ["Within 1.5 eV of the Fermi level the density of states, per eV and atom and averaged over about 0.1 eV, is highest (1.63) at the upper end of that range. Within 1.5 eV of the Fermi level it is lowest (0.44) at −0.40 eV."]}, "run_times": {"this_property": ["Our DFT code, r²SCAN single point with density of states (14 atoms, 6×6×6 k-mesh, 11×11×11 k-mesh for the density of states): 3.6 min on 16 vCPUs (AMD EPYC)."]}}